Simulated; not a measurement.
{"formula": "FePdTeO6", "space_group": "P4_2nm", "property": "magnetic ground state among collinear orders", "method": {"name": "r²SCAN+U (U = 2.5 eV on Fe)", "program": "dft", "known_error": "On oxides and halides with a U in our tests, it told rightly whether a magnet has a net moment or is an antiferromagnet in 158 of 184, missed measured ordered moments by 0.3 μB on average, and gave an order to 10 of 11 that really have none. Its competing phases and elements may have used any of our builds. Put on one zero, their energies agreed within 0.13 meV per atom in nine of ten, but about one magnetic run in fifty ended in another state."}, "notes": ["The moments are spins alone, and a site's is that within a sphere whose radius is about 0.4 of its atom's shortest bond.", "A label such as O1 counts that element's sites, in the structure's order.", "The values with spin–orbit coupling rest on a further run, with no atom moved and the spins started along c. All the others leave it out."], "caution": "Some of these results are doubtful; see the notes after them.", "values": {"magnetic_order": "ferrimagnetic", "kind_of_order_is_decided_in_this_method": true, "net_moment_μB_per_formula_unit": 4.0, "magnetisation_T": 0.46, "site_moments_μB": {"Fe": 3.95, "Pd": -0.51, "O1": 0.05, "O2": [0.06, -0.01], "O3": [0.08, 0.02]}, "with_spin_orbit": {"sizes_of_spin_moments_μB": {"Fe": 3.95, "Pd": 0.51}, "net_spin_moment_μB_per_formula_unit": 4.0}, "without_it_on_the_same_k_points": {"sizes_of_spin_moments_μB": {"Fe": 3.95, "Pd": 0.51}, "net_spin_moment_μB_per_formula_unit": 4.0}, "list_of_orders": [{"order": "parallel spins on Fe with Pd opposed", "energy_meV_per_magnetic_atom": 0}, {"order": "spins opposed in all of the Fe–Fe pairs at 4.65 Å and half at 5.69 Å", "energy_meV_per_magnetic_atom": 31}, {"order": "spins opposed in none of the Fe–Fe pairs at 4.65 Å and all at 5.69 Å", "energy_meV_per_magnetic_atom": 43}, {"order": "spins opposed in half of the Fe–Fe pairs at 4.65 Å and half at 5.69 Å", "energy_meV_per_magnetic_atom": 46}]}, "structure": {"cell": {"a": 4.65, "c": 9.289}, "sites": [["Fe", "2a", 0, 0, 0], ["Pd", "2a", 0, 0, 0.331], ["Te", "2a", 0, 0, 0.6654], ["O", "4c", 0.1872, 0.1872, 0.8271], ["O", "4c", 0.1944, 0.1944, 0.508], ["O", "4c", 0.2044, 0.2044, 0.1592]], "relaxed_in": "r²SCAN+U (U = 2.5 eV on Fe)", "starting_structure": "a calculated one from the Alexandria database"}, "ground_state": {"method": "r²SCAN+U", "program": "dft", "energy_above_hull_meV_per_atom": 25}, "notes_on_the_results": {"notes": ["By their coarse meshes of k-points, the list's energies can be several meV off.", "In r²SCAN the crystal comes out antiferromagnetic instead.", "Spins are opposed in all of the Fe–Pd pairs at 3.07 Å and in all at 3.64 Å.", "This is the lowest state found from 14 collinear starts. The list's distances and energies, per Fe or Pd atom, are from rougher runs with fewer k-points, on the structure to which parallel spins first relaxed. With the two compared states relaxed and with the full k-points, the best other state of short period whose large spins aren't parallel (spins opposed in half of the pairs at 4.65 Å and half at 5.69 Å) lies 5.9 meV per Fe or Pd atom higher. An order that turns over less often, as with two layers up and two down, or unevenly, as with one spin in four, lies closer to parallel spins, at +2.3 meV per Fe or Pd atom with the full k-points, but isn't counted as the best other state. The list leaves out further states, from +49 up.", "Parallel spins gain 16.0 meV per Fe or Pd atom by a distortion that changes the crystal's symmetry, to which an opposed order led, and the comparison allows for that.", "A distortion to a lower symmetry strains the crystal by up to 1.3% and shifts atoms by up to 0.08 Å, which is averaged out in the structure that is given. Before that averaging, Pd has 6 O at 2.01 to 2.17 Å; Fe has 6 O at 1.96 to 2.05 Å.", "The electrons with a U may settle in several states, and this is the lowest that a search found in this cell.", "The crystal has moments on Pd, which has no U, and in our tests on such compounds so narrow a gap in r²SCAN+U was typically a seventh of HSE06's."]}}